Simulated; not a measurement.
{"formula": "Ca2MgSn2", "space_group": "P4/mbm", "property": "Bader charges", "method": {"name": "r²SCAN, with Bader's analysis of the density", "program": "our DFT code", "known_error": "In our tests on over 100 crystals, our DFT code's and VASP's mean charges of an element differed by 0.01 e in the median, and by about 0.3 e at most, in perchlorates, where our DFT code's match a calculation with all the electrons."}, "notes": ["A Bader charge is not an oxidation state: in a salt it's usually smaller, and in an alloy it also counts how the atoms share the space.", "Our own script averages the atoms' charges, and gives any maximum of the density on a bond between two like atoms of a non-metal or metalloid to those atoms.", "Electrons between the atoms, as in an electride, count as an atom's unless the density has a maximum there.", "The values leave out spin–orbit coupling."], "caution": "The crystal's structure or ground state is in some doubt; see the notes after the results.", "values": {"mean_charges_e": {"Ca": 1.35, "Mg": 1.22, "Sn": -1.96}, "mean_basin_volumes_Å3": {"Ca": 16.0, "Mg": 13.5, "Sn": 48.8}}, "structure": {"cell": {"a": 7.71, "c": 4.813}, "sites": [["Ca", "4g", 0.1681, 0.6681, 0], ["Mg", "2b", 0, 0, 0.5], ["Sn", "4h", 0.3661, 0.8661, 0.5]], "relaxed_in": "r²SCAN", "starting_structure": "a calculated one from the Alexandria database"}, "ground_state": {"method": "r²SCAN", "program": "our DFT code", "energy_above_hull_meV_per_atom": 82, "magnetic_order": "ferromagnetic"}, "notes_on_the_results": {"notes": ["The remaining notes are on the crystal's structure and ground state.", "DFT often gives a metal weak moments that the real one lacks, so this one's may not be real."]}, "run_times": {"this_property": ["Our DFT code, r²SCAN single point with Bader charges (10 atoms, 300 k-points, spin-polarised): 29 s on 16 vCPUs (AMD EPYC)."]}}